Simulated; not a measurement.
{"material": "Mg(0001) on SiC(110) (zinc blende structure)", "family": "metal films on covalent crystals", "design": {"metal": "Mg(0001)", "substrate": "SiC(110)"}, "interface": "Mg(0001) on SiC(110) (zinc blende structure)", "metal_structure": "hcp", "model": "A clean film on a clean face, at 0 K. It is strained to a common cell with at least six of its atoms to a layer, and never to a smaller one or a multiple of that, even where the two lattices match, so it usually meets the face at many different sites. The work of adhesion is the work to part them, or twice the metal's surface energy if that is less. The contact angle follows from it by the Young–Dupré equation.", "method": "r²SCAN+rVV10 with PAW at 450 eV, in the DFT code. The learned potential PET-MAD searched for the face's reconstruction and the film's placing, and DFT relaxed the lowest that it found, with the ceramic's lower half held and the film's outer layers rigid. There is no dipole correction. Each material's crystal and surface energy, and an insulator's band edges, were calculated once beforehand, and aren't among this design's timed runs.", "check_against_measurements": {"summary": "This method failed its check. The work of adhesion was compared with published wetting, mostly read at second hand. Nearly all is of liquid drops, whose works were divided by 0.78, the median ratio of the liquids' measured tensions to the calculated surface energies. On 27 pairs, changes were 0.65 J/m² off, where 0.45 was allowed and predicting none gives 0.61, and the values were 0.7 J/m² too high on average, perhaps because the measured faces were oxidised. Changes of metal on one crystal were 0.44 off, against 0.70, and changes of crystal 0.92, against 0.36. The angle was not scored, and the height and the barrier are unchecked. Only six of the listed crystals were compared, and no film of Sb, Bi or a compound.", "properties": {}}, "warnings": ["A barrier below about 1 eV may be no barrier at all, since r²SCAN's Fermi level stops near its own conduction edge, which lies up to 0.8 eV below HSE06's."], "work_of_adhesion_J_per_m2": 1.33, "work_to_part_J_per_m2": 2.19, "work_to_part_before_sides_relax_J_per_m2": 3.1, "work_to_part_by_PET_MAD_J_per_m2": 1.92, "given_back_as_sides_relax_J_per_m2": {"film": 0.32, "ceramic": 0.6}, "contact_angle_degrees": 0, "metal_surface_energy_J_per_m2": 0.66, "ceramic_surface_energy_mean_of_both_faces_J_per_m2": 3.4, "first_layer_above_highest_ceramic_atom_angstrom": 1.84, "first_layer_to_nearest_ceramic_atom": {"Mg–C": {"least_angstrom": 2.13, "mean_angstrom": 2.36, "film_atoms": 11, "film_atoms_near_the_least": 9, "near_means_within_angstrom": 0.35}, "Mg–Si": {"least_angstrom": 2.57, "mean_angstrom": 2.7, "film_atoms": 11, "film_atoms_near_the_least": 10, "near_means_within_angstrom": 0.35}}, "in_the_top_angstrom_of_a_cell_of_the_bare_face": "1 C and 1 Si", "area_angstrom2": 93.7, "film_principal_strains": [0.0174, -0.0459], "angle_as_laid_between_film_shortest_in_plane_bond_and_face_shortest_repeat_degrees": 23.0, "k_mesh": [5, 2, 1], "electron_barrier_with_HSE06_edges_eV": 0.66, "ceramic_HSE06_gap_on_its_mesh_eV": 2.22, "barrier_range_over_the_middle_atoms_eV": 0.27, "barrier_definition": "The bulk's HSE06 conduction edge, lined up on the electrostatic potential at the slab's middle atoms, less the slab's r²SCAN+rVV10 Fermi level. The range is the span of those atoms' line-ups. That span is between single sites of a thin, relaxed slab, and isn't the mean's error. In 173 test designs the innermost atoms alone moved the mean by at most about 0.25 eV.", "bulk_HSE06_and_r2SCAN_edges_seconds_on_16_CPUs": 9, "structure_relaxed_by_PET_MAD": {"cell_angstrom": [[3.077, 4.352, 0.0], [-15.385, 8.703, 0.0], [0.0, 0.0, 28.518]], "elements": ["C", "C", "C", "C", "C", "C", "C", "Si", "Si", "Si", "Si", "Si", "Si", "Si", "C", "C", "C", "C", "C", "C", "C", "Si", "Si", "Si", "Si", "Si", "Si", "Si", "C", "C", "C", "C", "C", "C", "C", "Si", "Si", "Si", "Si", "Si", "Si", "Si", "C", "C", "C", "C", "C", "C", "C", "Si", "Si", "Si", "Si", "Si", "Si", "Si", "C", "C", "C", "C", "C", "C", "C", "Si", "Si", "Si", "Si", "Si", "Si", "Si", "C", "C", "C", "C", "C", "C", "C", "Si", "Si", "Si", "Si", "Si", "Si", "Si", "Mg", "Mg", "Mg", "Mg", "Mg", "Mg", "Mg", "Mg", "Mg", "Mg", "Mg", "Mg", "Mg", "Mg", "Mg", "Mg", "Mg", "Mg", "Mg", "Mg", "Mg", "Mg", "Mg", "Mg", "Mg", "Mg", "Mg", "Mg", "Mg", "Mg", "Mg", "Mg", "Mg", "Mg", "Mg", "Mg", "Mg", "Mg", "Mg", "Mg", "Mg", "Mg", "Mg", "Mg"], "positions_angstrom": [[-10.763, 12.006, 5.5], [-10.763, 7.654, 5.5], [-4.609, 7.654, 5.5], [-7.686, 7.654, 5.5], [-4.609, 3.303, 5.5], [1.545, 3.303, 5.5], [-1.532, 3.303, 5.5], [-12.301, 8.504, 5.724], [-9.224, 8.504, 5.724], [-6.147, 4.153, 5.724], [-6.147, 8.504, 5.724], [-3.07, 4.153, 5.724], [-12.301, 12.856, 5.724], [0.007, 4.153, 5.724], [-12.304, 9.826, 7.006], [-9.228, 9.826, 7.006], [-6.15, 5.474, 7.006], [-9.228, 5.474, 7.006], [-3.073, 5.474, 7.006], [0.004, 1.123, 7.006], [0.004, 5.474, 7.006], [-10.766, 10.889, 6.974], [-10.766, 6.537, 6.974], [-4.612, 6.537, 6.974], [-7.689, 6.537, 6.974], [-1.535, 6.537, 6.974], [1.542, 2.186, 6.974], [-1.535, 2.186, 6.974], [-10.77, 11.967, 8.569], [-10.77, 7.615, 8.569], [-4.616, 7.615, 8.569], [-7.693, 7.615, 8.569], [-4.616, 3.264, 8.569], [1.538, 3.264, 8.569], [-1.539, 3.264, 8.569], [-12.308, 8.703, 8.569], [-9.231, 8.703, 8.569], [-6.154, 4.352, 8.569], [-6.154, 8.703, 8.569], [-3.077, 4.352, 8.569], [0.0, 0.0, 8.569], [0.0, 4.352, 8.569], [-12.306, 9.793, 10.105], [-9.235, 9.786, 10.129], [-6.158, 5.434, 10.099], [-9.231, 5.44, 10.11], [-3.076, 5.437, 10.113], [0.001, 1.096, 10.108], [0.004, 5.446, 10.086], [-10.768, 10.877, 10.1], [-10.77, 6.522, 10.109], [-4.619, 6.517, 10.098], [-7.692, 6.527, 10.107], [-1.536, 6.524, 10.096], [1.54, 2.179, 10.098], [-1.538, 2.18, 10.094], [-10.78, 11.993, 11.632], [-10.783, 7.614, 11.673], [-4.612, 7.606, 11.64], [-7.692, 7.626, 11.659], [-4.613, 3.258, 11.635], [1.541, 3.29, 11.625], [-1.528, 3.284, 11.63], [-12.315, 8.712, 11.652], [-9.233, 8.695, 11.705], [-6.15, 4.327, 11.653], [-6.144, 8.698, 11.668], [-3.079, 4.352, 11.679], [-0.009, 0.022, 11.672], [0.004, 4.368, 11.635], [-12.335, 9.802, 13.197], [-9.279, 9.778, 13.254], [-6.141, 5.403, 13.131], [-9.209, 5.422, 13.202], [-3.07, 5.412, 13.25], [0.016, 1.087, 13.214], [0.017, 5.455, 13.131], [-10.795, 10.882, 13.136], [-10.755, 6.422, 13.148], [-4.632, 6.439, 13.116], [-7.648, 6.442, 13.124], [-1.522, 6.454, 13.119], [-13.884, 10.908, 13.132], [-1.534, 2.137, 13.106], [-3.06, 6.626, 15.308], [-0.144, 8.011, 14.884], [-6.006, 8.334, 14.877], [-2.988, 9.654, 15.261], [-8.886, 10.437, 15.443], [-5.754, 11.382, 15.414], [-10.69, 13.046, 14.606], [-7.857, 13.086, 14.574], [-12.895, 14.557, 15.429], [-12.881, 11.422, 15.516], [-15.586, 13.049, 14.942], [-3.761, 8.1, 17.856], [-0.933, 9.286, 17.763], [-6.251, 9.968, 17.893], [-3.474, 11.236, 17.827], [-8.635, 12.141, 17.818], [-8.974, 8.828, 17.916], [-11.131, 14.028, 17.783], [-11.323, 10.852, 17.877], [-13.777, 16.111, 17.812], [-14.031, 12.908, 17.851], [-1.161, 6.143, 17.73], [-2.95, 6.475, 20.455], [-0.153, 7.661, 20.455], [-5.468, 8.453, 20.455], [-2.671, 9.639, 20.455], [-7.986, 10.431, 20.455], [-5.188, 11.617, 20.455], [-10.503, 12.409, 20.455], [-7.706, 13.595, 20.455], [-13.021, 14.387, 20.455], [-13.3, 11.222, 20.455], [-15.818, 13.2, 20.455], [-3.696, 8.189, 23.018], [-0.899, 9.376, 23.018], [-6.214, 10.167, 23.018], [-3.416, 11.354, 23.018], [-8.731, 12.145, 23.018], [-9.011, 8.98, 23.018], [-11.249, 14.123, 23.018], [-11.529, 10.958, 23.018], [-13.767, 16.101, 23.018], [-14.046, 12.936, 23.018], [-1.179, 6.211, 23.018]]}, "structure_relaxed_by_DFT": {"cell_angstrom": [[3.077, 4.352, 0.0], [-15.385, 8.703, 0.0], [0.0, 0.0, 28.518]], "elements": ["C", "C", "C", "C", "C", "C", "C", "Si", "Si", "Si", "Si", "Si", "Si", "Si", "C", "C", "C", "C", "C", "C", "C", "Si", "Si", "Si", "Si", "Si", "Si", "Si", "C", "C", "C", "C", "C", "C", "C", "Si", "Si", "Si", "Si", "Si", "Si", "Si", "C", "C", "C", "C", "C", "C", "C", "Si", "Si", "Si", "Si", "Si", "Si", "Si", "C", "C", "C", "C", "C", "C", "C", "Si", "Si", "Si", "Si", "Si", "Si", "Si", "C", "C", "C", "C", "C", "C", "C", "Si", "Si", "Si", "Si", "Si", "Si", "Si", "Mg", "Mg", "Mg", "Mg", "Mg", "Mg", "Mg", "Mg", "Mg", "Mg", "Mg", "Mg", "Mg", "Mg", "Mg", "Mg", "Mg", "Mg", "Mg", "Mg", "Mg", "Mg", "Mg", "Mg", "Mg", "Mg", "Mg", "Mg", "Mg", "Mg", "Mg", "Mg", "Mg", "Mg", "Mg", "Mg", "Mg", "Mg", "Mg", "Mg", "Mg", "Mg", "Mg", "Mg"], "positions_angstrom": [[-10.763, 12.006, 5.5], [-10.763, 7.654, 5.5], [-4.609, 7.654, 5.5], [-7.686, 7.654, 5.5], [-4.609, 3.303, 5.5], [1.545, 3.303, 5.5], [-1.532, 3.303, 5.5], [-12.301, 8.504, 5.724], [-9.224, 8.504, 5.724], [-6.147, 4.153, 5.724], [-6.147, 8.504, 5.724], [-3.07, 4.153, 5.724], [-12.301, 12.856, 5.724], [0.007, 4.153, 5.724], [-12.304, 9.826, 7.006], [-9.228, 9.826, 7.006], [-6.15, 5.474, 7.006], [-9.228, 5.474, 7.006], [-3.073, 5.474, 7.006], [0.004, 1.123, 7.006], [0.004, 5.474, 7.006], [-10.766, 10.889, 6.974], [-10.766, 6.537, 6.974], [-4.612, 6.537, 6.974], [-7.689, 6.537, 6.974], [-1.535, 6.537, 6.974], [1.542, 2.186, 6.974], [-1.535, 2.186, 6.974], [-10.77, 11.967, 8.569], [-10.77, 7.615, 8.569], [-4.616, 7.615, 8.569], [-7.693, 7.615, 8.569], [-4.616, 3.264, 8.569], [1.538, 3.264, 8.569], [-1.539, 3.264, 8.569], [-12.308, 8.703, 8.569], [-9.231, 8.703, 8.569], [-6.154, 4.352, 8.569], [-6.154, 8.703, 8.569], [-3.077, 4.352, 8.569], [0.0, 0.0, 8.569], [0.0, 4.352, 8.569], [-12.307, 9.8, 10.105], [-9.235, 9.793, 10.123], [-6.155, 5.442, 10.093], [-9.228, 5.45, 10.109], [-3.075, 5.444, 10.113], [0.002, 1.104, 10.101], [0.005, 5.453, 10.083], [-10.769, 10.885, 10.1], [-10.771, 6.53, 10.108], [-4.618, 6.526, 10.098], [-7.688, 6.537, 10.105], [-1.535, 6.531, 10.097], [1.541, 2.185, 10.098], [-1.537, 2.187, 10.092], [-10.78, 11.995, 11.622], [-10.783, 7.619, 11.661], [-4.606, 7.616, 11.631], [-7.688, 7.638, 11.645], [-4.61, 3.262, 11.631], [1.544, 3.294, 11.615], [-1.525, 3.29, 11.623], [-12.317, 8.717, 11.658], [-9.234, 8.7, 11.696], [-6.145, 4.335, 11.641], [-6.138, 8.708, 11.667], [-3.077, 4.355, 11.677], [-0.006, 0.024, 11.66], [0.009, 4.373, 11.63], [-12.334, 9.806, 13.21], [-9.28, 9.78, 13.247], [-6.136, 5.415, 13.115], [-9.201, 5.438, 13.207], [-3.067, 5.41, 13.25], [0.021, 1.093, 13.199], [0.024, 5.455, 13.131], [-10.794, 10.897, 13.143], [-10.757, 6.436, 13.141], [-4.627, 6.452, 13.113], [-7.635, 6.464, 13.118], [-1.519, 6.463, 13.129], [-13.887, 10.93, 13.144], [-1.529, 2.137, 13.096], [-3.064, 6.587, 15.272], [-0.143, 7.996, 14.877], [-5.988, 8.299, 14.852], [-2.967, 9.604, 15.236], [-8.841, 10.425, 15.419], [-5.721, 11.353, 15.376], [-10.685, 13.042, 14.607], [-7.849, 13.096, 14.604], [-12.92, 14.519, 15.395], [-12.874, 11.377, 15.494], [-15.56, 12.989, 14.913], [-3.769, 8.105, 17.832], [-0.932, 9.29, 17.75], [-6.276, 9.949, 17.844], [-3.484, 11.216, 17.803], [-8.657, 12.157, 17.788], [-9.004, 8.825, 17.879], [-11.157, 14.014, 17.753], [-11.331, 10.846, 17.86], [-13.774, 16.108, 17.801], [-14.037, 12.901, 17.824], [-1.152, 6.142, 17.687], [-2.949, 6.48, 20.404], [-0.151, 7.667, 20.404], [-5.466, 8.458, 20.404], [-2.669, 9.645, 20.404], [-7.984, 10.436, 20.404], [-5.186, 11.623, 20.404], [-10.501, 12.414, 20.404], [-7.704, 13.601, 20.404], [-13.019, 14.392, 20.404], [-13.299, 11.228, 20.404], [-15.816, 13.206, 20.404], [-3.694, 8.195, 22.967], [-0.897, 9.382, 22.967], [-6.212, 10.173, 22.967], [-3.415, 11.36, 22.967], [-8.73, 12.151, 22.967], [-9.009, 8.986, 22.967], [-11.247, 14.129, 22.967], [-11.527, 10.964, 22.967], [-13.765, 16.107, 22.967], [-14.045, 12.942, 22.967], [-1.177, 6.217, 22.967]]}, "work_of_adhesion_is_capped": "The calculated work to part is larger than the metal's own work of cohesion, so the work of adhesion is the latter. The work to part is the interface's, and a margin of under about 0.1 J/m² doesn't settle which would break first.", "run_times": ["search of a film's placings with PET-MAD (128 atoms): 66 s on 16 vCPUs (Intel Xeon).", "r²SCAN+rVV10 relaxation of a slab, 5 runs (44 to 128 atoms): 34 to 492 s each on 16 vCPUs (AMD EPYC, Intel Xeon).", "r²SCAN+rVV10 levels of a slab (128 atoms): 84 s on 16 vCPUs (Intel Xeon)."]}